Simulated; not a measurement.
{"formula": "Sr3Rh7P2", "space_group": "R-3m", "property": "relaxed structure and formation energy", "method": {"name": "r²SCAN", "program": "dft", "known_error": "On alloys and other crystals with few anions or none in our tests, it missed measured formation enthalpies by 0.05 eV per atom and volumes by 1.5% on average. Its competing phases and elements may have used any of our builds. Put on one zero, their energies agreed within 0.13 meV per atom in nine of ten, but about one magnetic run in fifty ended in another state."}, "notes": ["A learned potential took the relaxation's first steps, and DFT finished it. No distortion of lower symmetry was looked for, except any that an order of spins or orbitals brings, so the crystal may be unstable against one.", "The hull is built from a list of measured and predicted phases of these elements, in the same method. Most of those were relaxed by a learned potential and then loosely by DFT, which in a few left the potential's cell as it was.", "In our tests the cohesive energies of 22 transition metals missed by 0.4 eV per atom on average, and a compound carries its elements' errors in proportion.", "The states at the Fermi level are averaged over about 0.1 eV.", "A label such as Sr1 counts that element's sites, in the structure's order.", "The formation energy is relative to fcc Sr (ferromagnetic in r²SCAN, unlike the real metal; the moments lower that metal by about 8 meV per Sr atom), fcc Rh and black P (measured enthalpies usually start from red P or else from white P, which lies higher).", "Our list of phases has no other structure of this formula, so none was compared."], "values": {"formation_energy_eV_per_atom": -0.686, "energy_above_hull_meV_per_atom": 0, "cohesive_energy_eV_per_atom": 4.87, "band_gap_eV": 0.0, "states_at_fermi_level_per_eV_per_atom": 0.66, "unenhanced_sommerfeld_coefficient_mJ_per_K2_per_mol_of_atoms": 1.55, "density_g_per_cm3": 7.98, "volume_Å3_per_atom": 18.13, "magnetic_order": "none", "dimensions_of_bonding": 3, "is_polar": false, "nearest_neighbours_Å": {"Rh–P": 2.28, "Rh–Rh": 2.73, "Sr–Rh": 3.26}, "neighbours": {"Sr1": "12 Rh at 3.26 Å, 6 P at 3.28 Å and 2 Sr at 3.34 Å", "Sr2": "12 Rh (6 at 3.32 and 6 at 3.33 Å) and 4 Sr (1 at 3.34 and 3 at 3.46 Å)", "Rh1": "6 Rh at 2.79 Å and 6 Sr at 3.32 Å [icosahedron]", "Rh2": "2 P at 2.28 and 2.31 Å (91° apart), 6 Rh at 2.73 to 3.20 Å and 5 Sr (2 at 3.26, 1 at 3.32 and 2 at 3.33 Å)", "P": "6 Rh (3 at 2.28 and 3 at 2.31 Å) and 3 Sr at 3.28 Å"}, "lowest_mixture_of_other_formulas": [{"formula": "SrRh2", "space_group": "Fd-3m", "share_of_atoms": 0.4, "formation_energy_eV_per_atom": -0.278, "structure_is_from": "the Materials Project"}, {"formula": "SrRh5P2", "space_group": "Immm", "share_of_atoms": 0.4, "formation_energy_eV_per_atom": -0.771, "structure_is_from": "Alexandria"}, {"formula": "SrRhP", "space_group": "P2_13", "share_of_atoms": 0.2, "formation_energy_eV_per_atom": -1.155, "structure_is_by_analogy": true}], "energy_above_that_mixture_meV_per_atom": -35}, "structure": {"cell": {"a": 5.677, "c": 23.392}, "sites": [["Sr", "3a", 0, 0, 0], ["Sr", "6c", 0, 0, 0.1429], ["Rh", "3b", 0, 0, 0.5], ["Rh", "18h", 0.1606, 0.8394, 0.4018], ["P", "6c", 0, 0, 0.3299]], "relaxed_in": "r²SCAN", "before_relaxation": {"source": "a guess, made by putting other elements into another crystal's structure, and relaxing or resizing it with learned potentials", "space_group": "R-3m", "cell": {"a": 5.69, "c": 23.143}, "sites": [["Sr", "3a", 0, 0, 0], ["Sr", "6c", 0, 0, 0.1429], ["Rh", "3b", 0, 0, 0.5], ["Rh", "18h", 0.1611, 0.8389, 0.4027], ["P", "6c", 0, 0, 0.3302]]}}, "notes_on_the_results": {"notes": ["Through its 6 P, Sr1 shares edges with 6 Sr. That count leaves out Rh.", "The relaxed crystal is itself among the listed phases, one built by analogy with a form of Sr₃Rh₇Ga₂.", "No lower state came from starting with parallel or opposed spins."]}, "run_times": {"relaxation_and_ground_state": ["The learned potential PET-MAD, first guess at the structure, which DFT may not use (12 atoms): 15 s on 4 vCPUs (AMD EPYC).", "r²SCAN single point, 8 runs (12 atoms): from 11 s (200 k-points, light settings) to 20 s (500 k-points) on 4 vCPUs (AMD EPYC), summing to 2.2 min.", "r²SCAN single point, 7 runs (spin-polarised, light settings): from 11 s (24 atoms, 98 k-points) to 26 s (24 atoms, 100 k-points) on 16 vCPUs (AMD EPYC), summing to 2.1 min.", "r²SCAN relaxation (12 atoms, 196 k-points, 5 steps): 9 s on 16 vCPUs (AMD EPYC).", "r²SCAN single point with band energies (12 atoms, 196 k-points, bands at 150 k-points): 13 s on 16 vCPUs (AMD EPYC).", "Together these used 49 vCPU-minutes."]}}